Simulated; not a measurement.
{"material": "amorphous Si₇₀Al₂₄B₆ oxynitride with 68% N", "nominal_atomic_percent": {"Al": 10.08, "B": 2.52, "N": 39.44, "O": 18.56, "Si": 29.4}, "how_its_cells_were_made": "The learned potential PET-MAD-S 1.6 cooled 6 melts of about 100 atoms (starting temperature 3900 to 4200 K) at 110 to 120 K/ps, with its pressure corrected to DFT's, to 45% of their starting temperature, and then to 300 K in a few ps. VASP, in r²SCAN+rVV10 without spin, then relaxed each glass's atoms and volume at 0 K. Springs kept the hot anions from pairing. So fast a quench leaves more disorder than a real glass has, and the composition may really crystallise or unmix.", "cell": "Number 2 of 6. One cell's values scatter about the glass's.", "atoms_in_the_cell": {"Al": 10, "B": 2, "N": 40, "O": 18, "Si": 30}, "structure": {"method": "A learned potential's quench, last relaxed in r²SCAN+rVV10 by our DFT code.", "cubic_cell_side_angstrom": 10.517, "positions_angstrom": {"Al": [[9.68, 8.2, 5.43], [5.97, 3.04, 8.13], [9.33, 0.2, 4.96], [0.41, 1.62, 2.28], [1.47, 4.67, 0.94], [1.99, 9.46, 6.34], [5.94, 6.59, 0.58], [7.75, 5.9, 7.57], [2.68, 9.63, 1.9], [9.11, 6.61, 10.36]], "B": [[3.12, 7.0, 5.08], [10.16, 4.29, 3.07]], "N": [[9.77, 6.74, 6.42], [1.24, 3.78, 9.8], [2.14, 3.02, 1.59], [8.85, 1.71, 9.01], [4.57, 9.96, 2.61], [6.19, 2.23, 9.78], [4.14, 4.74, 3.03], [4.94, 2.31, 1.89], [7.53, 3.2, 1.12], [2.07, 9.39, 0.07], [3.08, 0.24, 5.52], [1.32, 8.43, 2.67], [9.7, 2.91, 2.71], [2.43, 6.21, 1.43], [9.73, 0.08, 3.07], [7.28, 2.89, 6.94], [5.66, 9.87, 6.58], [2.89, 1.48, 9.62], [0.37, 9.56, 5.2], [9.17, 5.81, 8.78], [7.78, 8.81, 2.08], [10.09, 4.44, 4.57], [0.0, 7.43, 0.54], [6.3, 8.21, 4.44], [1.81, 0.5, 3.04], [7.25, 1.05, 2.79], [4.76, 1.45, 7.48], [5.32, 4.87, 0.2], [10.2, 3.39, 7.21], [7.03, 7.62, 7.39], [0.45, 1.3, 0.45], [3.62, 7.44, 3.82], [1.31, 5.47, 7.63], [5.24, 7.2, 2.05], [8.91, 7.06, 4.06], [0.09, 5.31, 2.15], [3.32, 2.75, 4.17], [3.15, 5.55, 5.48], [9.17, 1.7, 5.8], [2.62, 7.73, 6.23]], "O": [[8.42, 0.59, 0.58], [0.68, 7.8, 8.53], [2.25, 2.92, 7.38], [7.31, 3.5, 3.95], [4.16, 9.75, 8.96], [5.44, 1.19, 4.56], [4.35, 3.69, 8.61], [7.76, 5.19, 5.84], [9.97, 9.65, 9.58], [7.5, 7.33, 10.31], [5.32, 7.16, 9.52], [6.33, 4.99, 8.23], [5.32, 4.02, 5.58], [1.0, 2.09, 4.92], [3.77, 6.03, 8.18], [6.59, 9.68, 9.09], [8.29, 9.36, 5.67], [1.78, 10.16, 7.94]], "Si": [[3.95, 4.29, 4.69], [6.62, 8.04, 8.99], [0.67, 9.71, 3.48], [3.58, 3.18, 2.52], [4.93, 5.33, 9.05], [8.01, 2.68, 2.71], [2.38, 1.37, 4.47], [1.07, 3.88, 8.1], [8.26, 10.36, 2.16], [2.69, 6.19, 7.01], [2.67, 10.3, 9.28], [5.82, 3.25, 0.66], [5.49, 0.93, 2.9], [9.22, 5.76, 5.14], [10.32, 2.97, 5.52], [8.84, 2.34, 7.37], [1.72, 2.33, 0.03], [6.91, 3.73, 5.51], [4.69, 0.6, 5.86], [0.67, 8.58, 9.99], [3.79, 6.3, 2.48], [10.5, 6.45, 7.92], [3.46, 2.34, 8.27], [9.78, 0.65, 10.02], [7.75, 2.04, 10.33], [0.92, 6.93, 1.91], [7.64, 7.91, 3.41], [6.75, 8.7, 6.06], [5.39, 10.4, 8.19], [4.96, 8.39, 3.28]]}}, "density": {"method": "The volume that VASP's r²SCAN+rVV10 gave after the learned potential's quench.", "known_error": "It was 4% from the measured density (root mean square) in 45 oxide glasses and dense films.", "g_per_cm3": 2.83}, "thermal_conductivity": {"method": "Calculated by the harmonic theory of Allen and Feldman, in r²SCAN+rVV10 without spin, by our plane-wave PAW DFT code. That relaxed the cell's atoms again at its volume, to 0.003 eV/Å, and found its force constants by perturbation theory, at 500 eV and Γ. They were interpolated to 4×4×4 wavevectors, with the long-ranged forces of the Born charges. A mode's diffusivity sums its couplings to the others by the heat flux, and we gave that sum's delta function a Gaussian's standard deviation of 1.8 meV, which is four spacings of the lower half of the modes. The modes have Bose–Einstein statistics, and the structure is frozen at every temperature. Anharmonicity, the long free paths of sound waves, any electrons' heat and a film's interfaces are left out.", "known_error": "It usually reads low, and it failed its check on films. For about 55 bulk oxide glasses at room temperature, it gave a median 0.8 of the measured value, and 0.65 to 1.1 for eight in ten. About a quarter of those were measured as diffusivities, which we multiplied by our own heat capacities. For 19 oxide and nitride films the median was 0.8 too, but that range was 0.5 to 1.6, and it predicted the changes between one laboratory's films no better than assuming none. In–Zn and In–Ga–Zn oxides read 0.45 to 0.75, and no oxide of Hf or Zr could be checked. Other temperatures are nearly unchecked, and the cold values can be much lower still, as Si₃N₄'s was at 100 K.", "at_300_k_w_per_m_k": 1.29, "along_x_y_and_z_at_300_k_w_per_m_k": [1.25, 1.33, 1.29], "by_temperature_w_per_m_k": {"100 K": 0.487, "150 K": 0.776, "200 K": 0.998, "250 K": 1.16, "300 K": 1.29, "400 K": 1.46, "500 K": 1.56, "600 K": 1.62}}, "dielectric_response": {"method": "Perturbation theory in r²SCAN+rVV10 by our DFT code, on a shifted 2×2×2 mesh, with the ions' part from the harmonic modes at Γ. One soft mode can dominate that part in a cell.", "known_error": "These weren't themselves checked against measurements. In 356 oxide cells both constants were a median 2% above those of a method in VASP, whose static constant erred by about 25% against measured oxides. That one was 1.6 to 1.8 times too high for five of nine films with much La or Zr, and only 0.4 to 0.6 of the four highest measured constants, those of Nb₂O₅, SrTa₂O₆, LaLuO₃ and a bismuth borate.", "electronic_dielectric_constant": 3.51, "static_dielectric_constant": 7.85, "mean_born_charges_e": {"Al": 2.74, "B": 1.99, "N": -2.31, "O": -1.99, "Si": 3.22}}, "run_times": ["r²SCAN+rVV10 relaxation, perturbation theory with a field and Allen–Feldman sums in our DFT code (100 atoms): 319 s on 16 vCPUs (AMD EPYC)."]}